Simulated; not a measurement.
{"material": "amorphous AlScO₃ on GaAs", "family": "amorphous insulators on silicon, germanium and other cubic channels", "design": {"channel": "GaAs", "host": "Al", "guest": "Sc", "share": 0.5, "nitrogen": 0}, "what": "one periodic stack of amorphous AlScO₃ and GaAs(001), with two interfaces", "formula": "Al29Ga48Sc29As40O99", "method": "A stack is periodic, with two abrupt interfaces on GaAs(001), and has no native oxide, interlayer, hydrogen or fixed charge. Both of the channel's faces end in Ga. The insulator has just enough extra anions to take the electrons of the faces' cut bonds. The insulator was melted and quenched between the faces by the learned potential PET-MAD, with every mass set to 25 u, under restraints that keep the channel whole, its back bonds free of anions, the anions apart and the film unpolarised. Then r²SCAN relaxed it for up to about eight steps at one k-point, with the channel's inner planes held, and lined up the two sides by the potentials at their atoms. The insulator's edges are medians over 6 cells of the glass alone, which PET-MAD quenched and r²SCAN relaxed. They are from PBE0 with 1/ε∞ of exact exchange, in one snapshot of PET-MAD's zero-point and 300 K vibrations. The channel's edges are HSE06's at r²SCAN's lattice, with the valence edge raised as spin–orbit coupling raises r²SCAN's. The code is our DFT code, but for the channel's lattice and spin–orbit shift and the glass's ε∞, which are VASP's.", "check_against_measurements": {"summary": "This method failed its check, against internal photoemission from one group on 12 channels and photoemission from seven groups on silicon. Between channels, a change in the insulator's conduction edge over the channel's valence edge was 0.68 eV off (root mean square), where 0.5 was allowed and predicting no change gives 0.70. A change of insulator was 0.69 eV off for electrons, against 0.64, and 0.87 for holes, against 0.92. Without silica, both were about twice as far off as predicting no change. Against internal photoemission, the conduction edges of insulators other than silica lay 0.5 eV too low on silicon, on average, and 0.5 eV too high on germanium. Barriers for holes were 0.7 eV too high on average, and Al₂O₃'s and HfO₂'s on silicon 0.9 to 2.3 eV too high. Nine of the alloy channels weren't compared, SiGe among them. The channel's gap, which the barrier for electrons subtracts, is unchecked, as are the density, the permittivity and the bonds.", "properties": {}}, "caveats": ["The potential feels no long-range field, and it sets where the ions near the interface end up, and so the interface's dipole. Melting eight pairs again in r²SCAN moved their mean barriers by up to 0.7 eV, and the standard errors leave that out.", "A stack has a gap if r²SCAN gives it over 0.3 eV at its one k-point. The others are averaged in, and the mean is unsound if they are the majority.", "By our own rule, a cell is partly crystallised if its cations' strongest Bragg peak is over half a perfect crystal's. Glassy ones have 0.15 to 0.4 of it, and some lie between.", "The hybrid's gaps of these glasses can miss those of real films by about 2 eV either way. Silica's is 9.9 eV against a measured 8.9 (Afanas'ev and Stesmans, 2000)."], "against_photoemission": "This very pair wasn't compared. In the check's Al₂O₃ on GaAs, the insulator's conduction edge over the channel's valence edge is 0.12 eV below one group's measured value, and the barrier for holes is 1.19 eV above what follows from that group's gap of the insulator. In the check's AlLaO₃ on GaAs, the insulator's conduction edge over the channel's valence edge is 0.48 eV above one group's measured value, and the barrier for holes is 0.13 eV below what follows from that group's gap of the insulator. This design may miss by another amount.", "this_stack": {"electron_barrier_ev": 2.396, "hole_barrier_ev": 2.901, "r2scan_gap_at_one_k_point_ev": 1.821}, "mean_of_all_stacks": {"electron_barrier_ev": 2.325, "hole_barrier_ev": 2.975, "percent_with_a_gap": 100.0}, "partly_crystallised": false, "strongest_bragg_peak_of_the_cations": 0.208, "mean_atom_of_the_channel_faces": {"bonds_to_insulator_anions": 2.0, "bonds_to_insulator_cations": 0.25, "bonds_along_the_face": 0.0, "share_with_under_four_bonds": 0.0}, "largest_force_left_ev_angstrom": 0.117, "quench_ps": 14.1, "structure_from_learned_potential": {"lattice_angstrom": [[11.336, 0.0, 0.0], [0.0, 11.336, 0.0], [0.0, 0.0, 32.265]], "sites_fractional": [["Ga", 0.9849, 0.9853, 0.4501], ["Ga", 0.2827, 0.2684, 0.4422], ["Ga", 0.9741, 0.4863, 0.4371], ["Ga", 0.2816, 0.767, 0.4446], ["Ga", 0.5023, 0.9704, 0.4308], ["Ga", 0.7749, 0.2673, 0.45], ["Ga", 0.4705, 0.4881, 0.4314], ["Ga", 0.7726, 0.7638, 0.4473], ["As", 0.1306, 0.3764, 0.3989], ["As", 0.3864, 0.1266, 0.3965], ["As", 0.1282, 0.878, 0.4037], ["As", 0.3647, 0.6306, 0.3918], ["As", 0.6325, 0.3742, 0.3999], ["As", 0.8773, 0.1253, 0.4028], ["As", 0.6424, 0.8604, 0.393], ["As", 0.8691, 0.6286, 0.3963], ["Ga", 0.0036, 0.2499, 0.3546], ["Ga", 0.2504, 0.0028, 0.3544], ["Ga", 0.0045, 0.7524, 0.3544], ["Ga", 0.2431, 0.499, 0.3506], ["Ga", 0.5073, 0.2516, 0.3525], ["Ga", 0.7541, 0.0037, 0.3527], ["Ga", 0.5024, 0.7483, 0.3503], ["Ga", 0.7476, 0.5008, 0.3522], ["As", 0.125, 0.125, 0.3074], ["As", 0.375, 0.375, 0.3074], ["As", 0.125, 0.625, 0.3074], ["As", 0.375, 0.875, 0.3074], ["As", 0.625, 0.125, 0.3074], ["As", 0.875, 0.375, 0.3074], ["As", 0.625, 0.625, 0.3074], ["As", 0.875, 0.875, 0.3074], ["Ga", 0.0, 0.0, 0.2635], ["Ga", 0.25, 0.25, 0.2635], ["Ga", 0.0, 0.5, 0.2635], ["Ga", 0.25, 0.75, 0.2635], ["Ga", 0.5, 0.0, 0.2635], ["Ga", 0.75, 0.25, 0.2635], ["Ga", 0.5, 0.5, 0.2635], ["Ga", 0.75, 0.75, 0.2635], ["As", 0.125, 0.375, 0.2196], ["As", 0.375, 0.125, 0.2196], ["As", 0.125, 0.875, 0.2196], ["As", 0.375, 0.625, 0.2196], ["As", 0.625, 0.375, 0.2196], ["As", 0.875, 0.125, 0.2196], ["As", 0.625, 0.875, 0.2196], ["As", 0.875, 0.625, 0.2196], ["Ga", 0.0, 0.25, 0.1757], ["Ga", 0.25, 0.0, 0.1757], ["Ga", 0.0, 0.75, 0.1757], ["Ga", 0.25, 0.5, 0.1757], ["Ga", 0.5, 0.25, 0.1757], ["Ga", 0.75, 0.0, 0.1757], ["Ga", 0.5, 0.75, 0.1757], ["Ga", 0.75, 0.5, 0.1757], ["As", 0.125, 0.125, 0.1318], ["As", 0.375, 0.375, 0.1318], ["As", 0.125, 0.625, 0.1318], ["As", 0.375, 0.875, 0.1318], ["As", 0.625, 0.125, 0.1318], ["As", 0.875, 0.375, 0.1318], ["As", 0.625, 0.625, 0.1318], ["As", 0.875, 0.875, 0.1318], ["Ga", 0.0063, 0.9979, 0.0878], ["Ga", 0.2506, 0.2444, 0.0895], ["Ga", 0.9997, 0.5044, 0.0883], ["Ga", 0.2469, 0.7513, 0.0878], ["Ga", 0.4997, 0.0018, 0.0879], ["Ga", 0.7519, 0.2496, 0.0866], ["Ga", 0.506, 0.4987, 0.0873], ["Ga", 0.7509, 0.7467, 0.0859], ["As", 0.1327, 0.3789, 0.0494], ["As", 0.3694, 0.1208, 0.0437], ["As", 0.1304, 0.8779, 0.0413], ["As", 0.3794, 0.6296, 0.046], ["As", 0.626, 0.3732, 0.0403], ["As", 0.8907, 0.1309, 0.0453], ["As", 0.6264, 0.8804, 0.0433], ["As", 0.8808, 0.6244, 0.0389], ["Ga", 0.997, 0.2846, 0.0029], ["Ga", 0.2596, 0.9949, 0.9935], ["Ga", 0.9881, 0.7769, 0.997], ["Ga", 0.2752, 0.484, 0.006], ["Ga", 0.4738, 0.2607, 0.001], ["Ga", 0.767, 0.0019, 0.0049], ["Ga", 0.4729, 0.7786, 0.0038], ["Ga", 0.777, 0.4733, 0.9969], ["O", 0.8085, 0.3566, 0.8892], ["Al", 0.1607, 0.7718, 0.7019], ["Al", 0.6439, 0.0755, 0.5184], ["O", 0.3027, 0.9504, 0.5271], ["Sc", 0.1472, 0.1006, 0.8205], ["O", 0.9403, 0.6648, 0.7669], ["O", 0.1045, 0.4159, 0.7166], ["Sc", 0.4089, 0.3353, 0.9148], ["O", 0.4187, 0.6212, 0.7518], ["Al", 0.4386, 0.187, 0.5661], ["O", 0.3773, 0.8911, 0.9734], ["O", 0.8587, 0.3404, 0.9774], ["O", 0.4982, 0.3061, 0.5393], ["Al", 0.273, 0.627, 0.7747], ["Al", 0.8577, 0.4939, 0.9039], ["O", 0.6669, 0.0392, 0.6408], ["Al", 0.8653, 0.4727, 0.6209], ["O", 0.3154, 0.0319, 0.8305], ["O", 0.6648, 0.4961, 0.8237], ["Sc", 0.0755, 0.7994, 0.7889], ["O", 0.8851, 0.377, 0.4715], ["O", 0.4879, 0.8749, 0.8013], ["Sc", 0.8672, 0.2192, 0.6696], ["Al", 0.4558, 0.4402, 0.5155], ["O", 0.9398, 0.6075, 0.6155], ["Sc", 0.9962, 0.6991, 0.8852], ["O", 0.7325, 0.0343, 0.7425], ["Sc", 0.4384, 0.8072, 0.7458], ["Al", 0.5965, 0.1829, 0.6432], ["O", 0.5433, 0.4417, 0.9045], ["Al", 0.1068, 0.3968, 0.6628], ["O", 0.3583, 0.9756, 0.7228], ["O", 0.0101, 0.5122, 0.9087], ["Sc", 0.6782, 0.3424, 0.5483], ["O", 0.7572, 0.5458, 0.945], ["O", 0.137, 0.0574, 0.6693], ["O", 0.1184, 0.1171, 0.758], ["Sc", 0.8209, 0.2133, 0.9269], ["O", 0.2673, 0.7222, 0.5827], ["O", 0.4999, 0.4508, 0.6728], ["O", 0.6695, 0.2072, 0.5896], ["Al", 0.9209, 0.2777, 0.7791], ["Sc", 0.2137, 0.4013, 0.5764], ["Al", 0.8263, 0.7655, 0.7599], ["O", 0.4938, 0.1312, 0.7811], ["O", 0.6265, 0.6998, 0.873], ["O", 0.8459, 0.6081, 0.8671], ["O", 0.058, 0.3355, 0.7963], ["O", 0.6932, 0.2825, 0.8013], ["O", 0.7539, 0.5249, 0.6538], ["O", 0.4807, 0.573, 0.4805], ["O", 0.8709, 0.8969, 0.9798], ["Al", 0.9404, 0.9203, 0.9306], ["Sc", 0.3864, 0.3037, 0.6746], ["Sc", 0.2173, 0.8911, 0.5712], ["O", 0.0069, 0.573, 0.4845], ["O", 0.3857, 0.8225, 0.8769], ["Sc", 0.6052, 0.861, 0.8465], ["O", 0.0102, 0.0267, 0.5058], ["Al", 0.1266, 0.4371, 0.9327], ["O", 0.7117, 0.7085, 0.4946], ["Sc", 0.9675, 0.4325, 0.5279], ["Sc", 0.1112, 0.6505, 0.6062], ["O", 0.1043, 0.544, 0.5535], ["Al", 0.5862, 0.645, 0.5125], ["O", 0.1922, 0.0642, 0.9499], ["O", 0.3611, 0.3879, 0.7319], ["O", 0.7164, 0.744, 0.7983], ["Al", 0.656, 0.435, 0.6793], ["O", 0.4024, 0.8662, 0.4598], ["O", 0.0743, 0.2891, 0.9502], ["O", 0.5498, 0.8592, 0.6999], ["O", 0.2415, 0.6924, 0.4959], ["O", 0.3882, 0.3777, 0.4657], ["Al", 0.7128, 0.4235, 0.7789], ["O", 0.7127, 0.99, 0.8344], ["Sc", 0.6413, 0.3342, 0.861], ["Sc", 0.995, 0.9925, 0.6351], ["O", 0.578, 0.9788, 0.4824], ["Al", 0.0976, 0.6601, 0.5154], ["O", 0.8651, 0.4247, 0.7714], ["O", 0.2966, 0.1804, 0.7162], ["O", 0.8358, 0.4186, 0.5698], ["O", 0.1215, 0.8984, 0.7318], ["O", 0.4674, 0.2489, 0.8619], ["O", 0.2775, 0.2519, 0.8082], ["O", 0.4768, 0.7538, 0.5331], ["Sc", 0.1381, 0.1466, 0.5291], ["O", 0.1132, 0.0341, 0.5862], ["O", 0.3276, 0.9693, 0.6175], ["O", 0.8942, 0.1278, 0.615], ["O", 0.9546, 0.0794, 0.9223], ["O", 0.1526, 0.6592, 0.7408], ["O", 0.0749, 0.9479, 0.8292], ["O", 0.5549, 0.9562, 0.9087], ["Sc", 0.2095, 0.3063, 0.7514], ["Sc", 0.8849, 0.7392, 0.6505], ["Sc", 0.9408, 0.0446, 0.7433], ["O", 0.1233, 0.202, 0.8713], ["Sc", 0.9126, 0.9018, 0.5341], ["O", 0.1696, 0.5363, 0.9698], ["O", 0.9134, 0.2207, 0.7283], ["O", 0.4891, 0.1943, 0.9483], ["Al", 0.3437, 0.6643, 0.5393], ["O", 0.4502, 0.2104, 0.6213], ["O", 0.3128, 0.7732, 0.6902], ["Sc", 0.4077, 0.8904, 0.6632], ["O", 0.8906, 0.0195, 0.6851], ["O", 0.9582, 0.3669, 0.6478], ["Sc", 0.8939, 0.9725, 0.835], ["O", 0.8988, 0.1349, 0.8036], ["O", 0.8918, 0.8607, 0.8838], ["O", 0.681, 0.1794, 0.8915], ["O", 0.2817, 0.211, 0.5659], ["O", 0.3453, 0.5062, 0.5476], ["Al", 0.4335, 0.1128, 0.7315], ["O", 0.7133, 0.0964, 0.9629], ["O", 0.0527, 0.7841, 0.5457], ["O", 0.0861, 0.6944, 0.837], ["O", 0.5076, 0.0568, 0.5473], ["O", 0.0671, 0.7687, 0.6575], ["O", 0.7029, 0.2148, 0.4996], ["Al", 0.722, 0.6339, 0.836], ["O", 0.5175, 0.1749, 0.6929], ["Al", 0.4711, 0.4932, 0.7264], ["O", 0.6017, 0.5033, 0.5373], ["O", 0.1694, 0.5037, 0.6299], ["O", 0.7023, 0.2891, 0.6664], ["O", 0.2122, 0.4994, 0.7972], ["O", 0.3769, 0.3792, 0.9788], ["Sc", 0.0342, 0.5169, 0.7649], ["O", 0.5102, 0.7264, 0.9505], ["Al", 0.3996, 0.1646, 0.8232], ["O", 0.8003, 0.7862, 0.7056], ["Al", 0.3488, 0.8777, 0.8289], ["Al", 0.4491, 0.9164, 0.5134], ["O", 0.7601, 0.007, 0.5474], ["O", 0.1991, 0.1816, 0.4768], ["O", 0.9067, 0.8906, 0.7792], ["Al", 0.4451, 0.8552, 0.9241], ["O", 0.2818, 0.779, 0.7927], ["O", 0.0803, 0.3129, 0.5468], ["Sc", 0.1812, 0.3673, 0.8411], ["Sc", 0.6781, 0.1099, 0.7916], ["Al", 0.595, 0.0965, 0.9261], ["O", 0.2201, 0.2962, 0.6444], ["Sc", 0.599, 0.6001, 0.9208], ["Al", 0.2005, 0.0375, 0.7193], ["O", 0.035, 0.7938, 0.942], ["O", 0.6279, 0.463, 0.7351], ["Sc", 0.7137, 0.9427, 0.6928], ["O", 0.8814, 0.8667, 0.4718], ["Sc", 0.2369, 0.1217, 0.6222], ["Al", 0.7584, 0.0757, 0.5965], ["O", 0.2456, 0.4022, 0.8985], ["O", 0.88, 0.8715, 0.6102], ["Al", 0.0986, 0.1529, 0.922]]}, "structure_after_r2scan": {"lattice_angstrom": [[11.336, 0.0, 0.0], [0.0, 11.336, 0.0], [0.0, 0.0, 32.265]], "sites_fractional": [["Ga", 0.9786, 0.983, 0.4486], ["Ga", 0.2768, 0.2658, 0.4407], ["Ga", 0.9689, 0.4844, 0.4349], ["Ga", 0.2754, 0.765, 0.4429], ["Ga", 0.4968, 0.9689, 0.4292], ["Ga", 0.768, 0.2663, 0.4486], ["Ga", 0.4655, 0.4864, 0.4294], ["Ga", 0.7667, 0.763, 0.4458], ["As", 0.1271, 0.3757, 0.3981], ["As", 0.3832, 0.1257, 0.3957], ["As", 0.1234, 0.8769, 0.4027], ["As", 0.3616, 0.6302, 0.3903], ["As", 0.629, 0.3745, 0.399], ["As", 0.8734, 0.1244, 0.402], ["As", 0.6389, 0.8609, 0.3919], ["As", 0.8658, 0.6285, 0.3948], ["Ga", 0.0012, 0.2482, 0.3544], ["Ga", 0.2482, 0.0009, 0.3542], ["Ga", 0.003, 0.7514, 0.3539], ["Ga", 0.2411, 0.4967, 0.3501], ["Ga", 0.5054, 0.2503, 0.3521], ["Ga", 0.7531, 0.0033, 0.3523], ["Ga", 0.5009, 0.7472, 0.3499], ["Ga", 0.7461, 0.4996, 0.3516], ["As", 0.125, 0.125, 0.3074], ["As", 0.375, 0.375, 0.3074], ["As", 0.125, 0.625, 0.3074], ["As", 0.375, 0.875, 0.3074], ["As", 0.625, 0.125, 0.3074], ["As", 0.875, 0.375, 0.3074], ["As", 0.625, 0.625, 0.3074], ["As", 0.875, 0.875, 0.3074], ["Ga", 0.0, 0.0, 0.2635], ["Ga", 0.25, 0.25, 0.2635], ["Ga", 0.0, 0.5, 0.2635], ["Ga", 0.25, 0.75, 0.2635], ["Ga", 0.5, 0.0, 0.2635], ["Ga", 0.75, 0.25, 0.2635], ["Ga", 0.5, 0.5, 0.2635], ["Ga", 0.75, 0.75, 0.2635], ["As", 0.125, 0.375, 0.2196], ["As", 0.375, 0.125, 0.2196], ["As", 0.125, 0.875, 0.2196], ["As", 0.375, 0.625, 0.2196], ["As", 0.625, 0.375, 0.2196], ["As", 0.875, 0.125, 0.2196], ["As", 0.625, 0.875, 0.2196], ["As", 0.875, 0.625, 0.2196], ["Ga", 0.0, 0.25, 0.1757], ["Ga", 0.25, 0.0, 0.1757], ["Ga", 0.0, 0.75, 0.1757], ["Ga", 0.25, 0.5, 0.1757], ["Ga", 0.5, 0.25, 0.1757], ["Ga", 0.75, 0.0, 0.1757], ["Ga", 0.5, 0.75, 0.1757], ["Ga", 0.75, 0.5, 0.1757], ["As", 0.125, 0.125, 0.1318], ["As", 0.375, 0.375, 0.1318], ["As", 0.125, 0.625, 0.1318], ["As", 0.375, 0.875, 0.1318], ["As", 0.625, 0.125, 0.1318], ["As", 0.875, 0.375, 0.1318], ["As", 0.625, 0.625, 0.1318], ["As", 0.875, 0.875, 0.1318], ["Ga", 0.0046, 0.9983, 0.0873], ["Ga", 0.2495, 0.2452, 0.0891], ["Ga", 0.999, 0.5046, 0.0876], ["Ga", 0.2458, 0.7518, 0.0873], ["Ga", 0.499, 0.0018, 0.0874], ["Ga", 0.7501, 0.25, 0.0863], ["Ga", 0.5039, 0.4995, 0.0872], ["Ga", 0.7506, 0.7464, 0.0854], ["As", 0.1282, 0.376, 0.0481], ["As", 0.3665, 0.1203, 0.043], ["As", 0.1246, 0.875, 0.0401], ["As", 0.3741, 0.6258, 0.0449], ["As", 0.6206, 0.3715, 0.0397], ["As", 0.8864, 0.1293, 0.044], ["As", 0.6231, 0.8779, 0.0422], ["As", 0.8779, 0.622, 0.0376], ["Ga", 0.9895, 0.2824, 0.0014], ["Ga", 0.2528, 0.9948, 0.9937], ["Ga", 0.9843, 0.7717, 0.994], ["Ga", 0.2669, 0.4826, 0.0038], ["Ga", 0.4675, 0.2621, 0.9996], ["Ga", 0.7642, 0.9982, 0.0032], ["Ga", 0.469, 0.7742, 0.0029], ["Ga", 0.7698, 0.4706, 0.9963], ["O", 0.7975, 0.3528, 0.8884], ["Al", 0.1602, 0.7594, 0.6989], ["Al", 0.6343, 0.0749, 0.5165], ["O", 0.2924, 0.945, 0.5251], ["Sc", 0.1256, 0.0935, 0.8184], ["O", 0.9422, 0.6661, 0.7485], ["O", 0.0928, 0.4094, 0.715], ["Sc", 0.3997, 0.3343, 0.913], ["O", 0.4113, 0.6135, 0.7516], ["Al", 0.4291, 0.1862, 0.564], ["O", 0.3688, 0.8872, 0.9744], ["O", 0.8513, 0.3386, 0.9755], ["O", 0.4883, 0.3047, 0.5368], ["Al", 0.2659, 0.6158, 0.7745], ["Al", 0.8458, 0.4897, 0.9037], ["O", 0.6555, 0.0335, 0.6373], ["Al", 0.8542, 0.4696, 0.6187], ["O", 0.2994, 0.0265, 0.8277], ["O", 0.6479, 0.4863, 0.8222], ["Sc", 0.0649, 0.7927, 0.7824], ["O", 0.8801, 0.3748, 0.4683], ["O", 0.4734, 0.8692, 0.8004], ["Sc", 0.8543, 0.2201, 0.6698], ["Al", 0.4476, 0.4394, 0.5134], ["O", 0.9276, 0.6053, 0.613], ["Sc", 0.9797, 0.691, 0.8798], ["O", 0.7203, 0.0323, 0.742], ["Sc", 0.4321, 0.7989, 0.7446], ["Al", 0.5818, 0.175, 0.6413], ["O", 0.5363, 0.4402, 0.9019], ["Al", 0.0963, 0.3922, 0.6612], ["O", 0.3464, 0.969, 0.7224], ["O", 0.9993, 0.5078, 0.9056], ["Sc", 0.6677, 0.3413, 0.5472], ["O", 0.7469, 0.5429, 0.9444], ["O", 0.1289, 0.0535, 0.667], ["O", 0.1024, 0.107, 0.7554], ["Sc", 0.8152, 0.2082, 0.9255], ["O", 0.2557, 0.7179, 0.5795], ["O", 0.4857, 0.4428, 0.6716], ["O", 0.6544, 0.2041, 0.5871], ["Al", 0.8911, 0.2762, 0.7822], ["Sc", 0.2042, 0.398, 0.5735], ["Al", 0.8192, 0.7549, 0.7512], ["O", 0.4831, 0.1309, 0.7805], ["O", 0.6105, 0.6989, 0.8676], ["O", 0.8238, 0.6027, 0.8669], ["O", 0.0385, 0.3226, 0.7966], ["O", 0.7137, 0.2775, 0.7986], ["O", 0.7372, 0.5122, 0.6499], ["O", 0.4746, 0.571, 0.4782], ["O", 0.8657, 0.8912, 0.9777], ["Al", 0.9324, 0.9131, 0.9281], ["Sc", 0.3725, 0.2961, 0.6744], ["Sc", 0.2076, 0.8881, 0.5699], ["O", 0.998, 0.5725, 0.4818], ["O", 0.3801, 0.8277, 0.8759], ["Sc", 0.5754, 0.8657, 0.8512], ["O", 0.0021, 0.0259, 0.5039], ["Al", 0.1165, 0.434, 0.9308], ["O", 0.7037, 0.7049, 0.4921], ["Sc", 0.9587, 0.4312, 0.5256], ["Sc", 0.1024, 0.6446, 0.6039], ["O", 0.0946, 0.5411, 0.5504], ["Al", 0.5781, 0.6434, 0.5108], ["O", 0.1895, 0.0621, 0.9487], ["O", 0.3496, 0.3802, 0.7311], ["O", 0.7152, 0.7104, 0.7873], ["Al", 0.6413, 0.4259, 0.6771], ["O", 0.3944, 0.8666, 0.4572], ["O", 0.0653, 0.2857, 0.9484], ["O", 0.5409, 0.8581, 0.6996], ["O", 0.2331, 0.6887, 0.4931], ["O", 0.3834, 0.3753, 0.463], ["Al", 0.7056, 0.4246, 0.7768], ["O", 0.6965, 0.9748, 0.8314], ["Sc", 0.633, 0.3305, 0.8602], ["Sc", 0.9845, 0.0007, 0.6325], ["O", 0.5716, 0.976, 0.4806], ["Al", 0.0888, 0.6585, 0.5129], ["O", 0.8575, 0.4336, 0.7708], ["O", 0.2837, 0.174, 0.7161], ["O", 0.8268, 0.4153, 0.5672], ["O", 0.1192, 0.8865, 0.7278], ["O", 0.4582, 0.2443, 0.8597], ["O", 0.2611, 0.2447, 0.807], ["O", 0.4678, 0.7516, 0.5303], ["Sc", 0.1299, 0.1448, 0.5269], ["O", 0.1047, 0.035, 0.5837], ["O", 0.3179, 0.9645, 0.616], ["O", 0.8808, 0.1326, 0.6132], ["O", 0.9482, 0.0723, 0.9218], ["O", 0.1559, 0.6484, 0.7378], ["O", 0.0629, 0.9336, 0.8254], ["O", 0.5425, 0.9563, 0.9097], ["Sc", 0.1934, 0.3011, 0.7508], ["Sc", 0.8852, 0.7423, 0.6473], ["Sc", 0.9234, 0.0472, 0.7424], ["O", 0.1109, 0.1934, 0.8703], ["Sc", 0.9058, 0.9011, 0.533], ["O", 0.161, 0.534, 0.9673], ["O", 0.89, 0.2219, 0.7301], ["O", 0.4842, 0.1961, 0.9468], ["Al", 0.3343, 0.6622, 0.5368], ["O", 0.4371, 0.2054, 0.6193], ["O", 0.3124, 0.766, 0.6876], ["Sc", 0.3994, 0.8927, 0.6633], ["O", 0.8787, 0.0262, 0.6832], ["O", 0.947, 0.3649, 0.6461], ["Sc", 0.8781, 0.9556, 0.8306], ["O", 0.8917, 0.121, 0.8041], ["O", 0.8809, 0.8532, 0.8816], ["O", 0.6746, 0.1726, 0.8891], ["O", 0.2726, 0.2099, 0.5634], ["O", 0.3352, 0.5042, 0.5446], ["Al", 0.4203, 0.1062, 0.7313], ["O", 0.7086, 0.0938, 0.9614], ["O", 0.0436, 0.7823, 0.5426], ["O", 0.0452, 0.6698, 0.8262], ["O", 0.4958, 0.0559, 0.5441], ["O", 0.0663, 0.7586, 0.6546], ["O", 0.6944, 0.2144, 0.4977], ["Al", 0.7062, 0.6276, 0.8317], ["O", 0.5023, 0.1591, 0.6906], ["Al", 0.4596, 0.4849, 0.7255], ["O", 0.5917, 0.5024, 0.536], ["O", 0.158, 0.4964, 0.6268], ["O", 0.6861, 0.2793, 0.665], ["O", 0.2008, 0.4875, 0.7955], ["O", 0.3708, 0.3794, 0.9766], ["Sc", 0.0231, 0.5174, 0.7632], ["O", 0.503, 0.7251, 0.9483], ["Al", 0.3839, 0.1602, 0.8222], ["O", 0.7878, 0.7899, 0.6982], ["Al", 0.3327, 0.873, 0.8271], ["Al", 0.44, 0.9151, 0.5114], ["O", 0.751, 0.0072, 0.5455], ["O", 0.1906, 0.1772, 0.4739], ["O", 0.894, 0.8806, 0.7738], ["Al", 0.4318, 0.8544, 0.9251], ["O", 0.2665, 0.7667, 0.7942], ["O", 0.0718, 0.311, 0.5436], ["Sc", 0.1627, 0.3585, 0.84], ["Sc", 0.6659, 0.1038, 0.7913], ["Al", 0.5884, 0.0966, 0.9257], ["O", 0.2097, 0.2906, 0.6436], ["Sc", 0.5928, 0.5998, 0.9176], ["Al", 0.1883, 0.0297, 0.7174], ["O", 0.0263, 0.786, 0.9383], ["O", 0.6164, 0.4519, 0.7331], ["Sc", 0.7006, 0.9444, 0.6908], ["O", 0.8749, 0.8658, 0.4698], ["Sc", 0.2297, 0.1184, 0.62], ["Al", 0.7476, 0.0771, 0.5943], ["O", 0.2343, 0.3964, 0.8965], ["O", 0.8826, 0.8736, 0.6059], ["Al", 0.091, 0.1476, 0.9214]]}, "definitions": "The barrier for holes is the channel's valence edge less the insulator's, and that for electrons is the insulator's conduction edge less the channel's. By our own rule, the glass's valence edge passes over one filled level for every 20 anions, which in oxides usually puts it 0.2 to 0.7 eV under the highest, and with nitrogen can put it further. Its conduction edge passes over up to as many empty levels that are spread over fewer than ten atoms.", "run_times": ["r²SCAN and HSE06 on the channel's crystal in our DFT code (8 atoms): 46 s on 16 vCPUs (Intel Xeon).", "melt, quench and vibrations of the glass with PET-MAD, 6 runs (115 atoms): 2,733 to 3,621 s each on 4 vCPUs (AMD EPYC).", "r²SCAN relaxation of the glass in our DFT code, 6 runs (115 atoms): 91 to 997 s each on 16 vCPUs (AMD EPYC, Intel Xeon).", "levels of the glass in our DFT code, once with HSE06 and twice with dielectric-dependent PBE0, 6 runs (115 atoms): 231 to 349 s each on 16 vCPUs (AMD EPYC, Intel Xeon).", "melt and quench of the insulator on the channel with PET-MAD, 10 runs (245 atoms): 588 to 1,411 s each on 16 vCPUs (AMD EPYC, Intel Xeon).", "r²SCAN relaxation of the stack in our DFT code, 10 runs (245 atoms): 208 to 776 s each on 16 vCPUs (AMD EPYC, Intel Xeon)."]}